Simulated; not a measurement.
{"material": "Al₀.₃₇₅Ga₀.₆₂₅N/In₀.₁₈₇₅Al₀.₈₁₂₅N on In₀.₁₈₇₅Al₀.₈₁₂₅N(0001)", "family": "junctions of wurtzite nitrides and oxides", "design": {"substrate": "In0.1875Al0.8125N", "face": "0001", "first": "Al0.375Ga0.625N", "second": "In0.1875Al0.8125N"}, "junction": "Al₀.₃₇₅Ga₀.₆₂₅N/In₀.₁₈₇₅Al₀.₈₁₂₅N on In₀.₁₈₇₅Al₀.₈₁₂₅N(0001)", "substrate": "In0.1875Al0.8125N", "face": "0001", "method": "VASP 6.6.1, with our DFT code for larger cells. Each layer is strained to the substrate's lattice and relaxed in r²SCAN+rVV10. Its band edges are HSE06's, plus the shift that spin–orbit coupling gives the valence edge in r²SCAN. A superlattice of the two, relaxed in r²SCAN, lines them up. An alloy's conduction edge is the centre of its lowest unfolded valley. For the second layer, our DFT code then relaxed the small cell and several random ones of 256 atoms in r²SCAN+rVV10, under the same strain, and calculated their levels in HSE06. The random cells' mean edges take the place of the small cell's. They are lined up with that cell by the mean potential at their atoms. The two programs' energies are matched at the small cell's highest filled and lowest empty levels, and our DFT code's unfolded weights are scaled to match VASP's in the small cell. The superlattice, the spin–orbit shift and the structures that are shown are the small cell's.", "check_against_measurements": {"summary": "Against ten measured wurtzite junctions, all with GaN or ZnO as one side, changes in the barrier for holes were worse than predicting none. That comes from ScAlN on GaN, which missed a second-hand value (Jin et al., 2020, as quoted by Lonergan et al., 2026) by 0.79 eV. Our DFT code gives the same barrier within 0.01, and the cause is unchecked. Scandium was left out of these rules after that was seen. The other nine missed by 0.07 on average, where their measured barriers average only 0.11 and none is over 0.25, so they miss the bar too. Of four barriers for electrons, two came out at about half the measured value, and one at over twice it. Larger barriers are unchecked, and the gaps weren't scored.", "properties": {"barrier for electrons": {"bar": "missed, with only four measured junctions against the six needed, which were 0.18 eV off on barriers that average 0.33", "least_change_taken_as_resolved": "0.35 eV"}, "barrier for holes": {"bar": "missed, with an error in a change of 0.25 eV, or 0.09 without one junction with scandium, where predicting no change has 0.17 and the bar is half of that", "least_change_taken_as_resolved": "0.35 eV"}}, "failed": {"barrier for holes, counting one junction with scandium, which was then left out of the family": "an error in a change of 0.25 eV, against a bar of 0.09 and 0.17 for predicting no change"}}, "limits": "The atoms are at rest and the interfaces abrupt. Each layer is taken as coherent and uniform, whether or not it could be grown so. This method's gaps are mostly too small, by up to about 0.3 eV in cubic III–V compounds, 0.5 in cubic II–VI ones and 0.9 in ZnO, so it can close a narrow gap that is really open. On this polar face the layers' polarisation gives them fields. The barriers are the steps at the interfaces, without those. In the second layer, the small cell lines indium up in a chain, which tends to lift and split its top valence levels. That is why the edges are from larger cells. The splitting and the structures that are shown, the superlattice's too, have the chain, and aren't the random alloy's. The random cells' standard errors are only from the scatter between them, and their edges aren't known to have converged with their size. In the second layer, the highest level of some random cells is a tail state with little of Γ's weight, and their band itself lies lower. The alloy of the first layer has only its small cell. An alloy's small cell can split its top valence bands without any strain, which lifts its valence edge. The small cell also mixes the valleys, so the conduction edge can lie 0.3 eV or more above the cell's lowest level, and is then uncertain by about 0.1. The line-up is the mean over two cuts of the alloy's cell, of which the first is shown. The check against measurements was made without the larger cells, so it doesn't test that step.", "definition": "A barrier is the step in energy that a carrier meets in passing from the first layer into the second, as the mean of the superlattice's two interfaces. For electrons it is the second layer's conduction edge less the first's, and for holes the first layer's valence edge less the second's.", "barriers_eV": {"HSE06": {"electrons": -0.111, "holes": 0.142}, "HSE06 with spin–orbit coupling": {"electrons": -0.111, "holes": 0.145}}, "alignment_as_calculated": "of type II, with electrons in the second layer and holes in the first, whose edges lie 3.76 eV apart, though its smaller barrier is near enough to zero for the method's error to change the type", "fields_along_0001_in_the_superlattices_layers_MV_per_cm": [0.2, 1.0], "first_layer": {"material": "Al0.375Ga0.625N", "cell": "one special quasirandom structure of 32 atoms", "unstrained_a_by_Vegards_law_A": 3.152, "mean_strain_in_plane_percent": 1.02, "strain_along_growth_axis_percent": -0.36, "mean_tensile_stress_in_plane_GPa": 4.8, "mean_bond_lengths_A": {"Al–N": 1.905, "Ga–N": 1.954}, "band_gap_eV": {"HSE06": 3.87, "HSE06 with spin–orbit coupling": 3.871}, "HSE06_valleys_above_conduction_edge_eV": {"Γ": [0.0], "U": [1.75, 1.75, 1.76], "K": [2.45], "M": [2.48, 2.47, 2.48]}, "r2SCAN_splitting_of_top_two_valence_bands_by_strain_and_the_cells_low_symmetry_eV": 0.105, "structure_before_relaxing": {"cell_A": [[6.368, 0.0, 0.0], [-3.184, 5.515, 0.0], [0.0, 0.0, 10.142]], "symbols": ["Al", "N", "Ga", "N", "Ga", "N", "Al", "N", "Ga", "N", "Al", "N", "Ga", "N", "Ga", "N", "Ga", "N", "Ga", "N", "Ga", "N", "Al", "N", "Ga", "N", "Ga", "N", "Al", "N", "Al", "N"], "positions_A": [[-0.0, 1.838, 1.268], [-0.0, 1.838, 3.169], [1.592, 0.919, 3.803], [1.592, 0.919, 0.634], [-0.0, 1.838, 6.339], [-0.0, 1.838, 8.241], [1.592, 0.919, 8.875], [1.592, 0.919, 5.705], [-1.592, 4.596, 1.268], [-1.592, 4.596, 3.169], [-0.0, 3.677, 3.803], [-0.0, 3.677, 0.634], [-1.592, 4.596, 6.339], [-1.592, 4.596, 8.241], [-0.0, 3.677, 8.875], [-0.0, 3.677, 5.705], [3.184, 1.838, 1.268], [3.184, 1.838, 3.169], [4.776, 0.919, 3.803], [4.776, 0.919, 0.634], [3.184, 1.838, 6.339], [3.184, 1.838, 8.241], [4.776, 0.919, 8.875], [4.776, 0.919, 5.705], [1.592, 4.596, 1.268], [1.592, 4.596, 3.169], [3.184, 3.677, 3.803], [3.184, 3.677, 0.634], [1.592, 4.596, 6.339], [1.592, 4.596, 8.241], [3.184, 3.677, 8.875], [3.184, 3.677, 5.705]]}, "structure_after_relaxing": {"cell_A": [[6.368, 0.0, 0.0], [-3.184, 5.515, 0.0], [0.0, 0.0, 10.168]], "symbols": ["Al", "N", "Ga", "N", "Ga", "N", "Al", "N", "Ga", "N", "Al", "N", "Ga", "N", "Ga", "N", "Ga", "N", "Ga", "N", "Ga", "N", "Al", "N", "Ga", "N", "Ga", "N", "Al", "N", "Al", "N"], "positions_A": [[-0.002, 1.835, 1.246], [-0.004, 1.878, 3.152], [1.587, 0.923, 3.788], [1.553, 0.938, 0.621], [-0.001, 1.842, 6.354], [0.001, 1.799, 8.305], [1.589, 0.92, 8.891], [1.593, 0.922, 5.735], [-1.596, 4.596, 1.249], [-1.56, 4.574, 3.208], [0.002, 3.671, 3.796], [0.002, 3.637, 0.662], [-1.586, 4.594, 6.352], [-1.622, 4.617, 8.31], [0.005, 3.676, 8.885], [0.036, 3.694, 5.706], [3.186, 1.839, 1.223], [3.187, 1.841, 3.175], [4.78, 0.92, 3.8], [4.815, 0.935, 0.612], [3.186, 1.836, 6.374], [3.184, 1.835, 8.341], [4.78, 0.914, 8.88], [4.775, 0.881, 5.757], [1.594, 4.598, 1.25], [1.558, 4.577, 3.202], [3.181, 3.677, 3.81], [3.181, 3.683, 0.59], [1.588, 4.594, 6.351], [1.623, 4.617, 8.255], [3.179, 3.681, 8.867], [3.15, 3.693, 5.767]]}}, "second_layer": {"material": "In0.1875Al0.8125N", "cell": "one special quasirandom structure of 32 atoms, and 12 random cells of 256 for its edges", "unstrained_a_by_Vegards_law_A": 3.184, "mean_strain_in_plane_percent": 0.0, "strain_along_growth_axis_percent": 0.36, "mean_tensile_stress_in_plane_GPa": 0.6, "mean_bond_lengths_A": {"Al–N": 1.908, "In–N": 2.102}, "band_gap_eV": {"HSE06": 3.901, "HSE06 with spin–orbit coupling": 3.905}, "standard_errors_of_the_random_cells_mean_eV": {"valence_edge": 0.02, "conduction_edge": 0.005, "gap": 0.024}, "small_cells_HSE06_valleys_above_its_own_conduction_edge_eV": {"Γ": [0.0], "U": [1.66, 1.72, 1.66], "K": [2.12], "M": [2.47, 2.54, 2.47]}, "small_cells_r2SCAN_splitting_of_top_two_valence_bands_by_strain_and_its_low_symmetry_eV": 0.315, "small_cells_own_highest_level_above_the_valence_edge_eV": 0.241, "structure_before_relaxing": {"cell_A": [[6.368, 0.0, 0.0], [-3.184, 5.515, 0.0], [0.0, 0.0, 10.22]], "symbols": ["In", "N", "Al", "N", "Al", "N", "Al", "N", "Al", "N", "Al", "N", "Al", "N", "Al", "N", "In", "N", "Al", "N", "Al", "N", "Al", "N", "Al", "N", "In", "N", "Al", "N", "Al", "N"], "positions_A": [[-0.0, 1.838, 1.278], [-0.0, 1.838, 3.194], [1.592, 0.919, 3.832], [1.592, 0.919, 0.639], [-0.0, 1.838, 6.388], [-0.0, 1.838, 8.304], [1.592, 0.919, 8.942], [1.592, 0.919, 5.749], [-1.592, 4.596, 1.278], [-1.592, 4.596, 3.194], [-0.0, 3.677, 3.832], [-0.0, 3.677, 0.639], [-1.592, 4.596, 6.388], [-1.592, 4.596, 8.304], [-0.0, 3.677, 8.942], [-0.0, 3.677, 5.749], [3.184, 1.838, 1.278], [3.184, 1.838, 3.194], [4.776, 0.919, 3.832], [4.776, 0.919, 0.639], [3.184, 1.838, 6.388], [3.184, 1.838, 8.304], [4.776, 0.919, 8.942], [4.776, 0.919, 5.749], [1.592, 4.596, 1.278], [1.592, 4.596, 3.194], [3.184, 3.677, 3.832], [3.184, 3.677, 0.639], [1.592, 4.596, 6.388], [1.592, 4.596, 8.304], [3.184, 3.677, 8.942], [3.184, 3.677, 5.749]]}, "structure_after_relaxing": {"cell_A": [[6.368, 0.0, 0.0], [-3.184, 5.515, 0.0], [0.0, 0.0, 10.257]], "symbols": ["In", "N", "Al", "N", "Al", "N", "Al", "N", "Al", "N", "Al", "N", "Al", "N", "Al", "N", "In", "N", "Al", "N", "Al", "N", "Al", "N", "Al", "N", "In", "N", "Al", "N", "Al", "N"], "positions_A": [[-0.0, 1.835, 1.304], [-0.0, 1.837, 3.46], [1.604, 0.892, 3.935], [1.575, 0.777, 0.467], [-0.0, 1.844, 6.386], [-0.0, 1.853, 8.302], [1.584, 0.904, 8.872], [1.595, 0.896, 5.845], [-1.573, 4.613, 1.197], [-1.462, 4.684, 3.131], [0.0, 3.719, 3.865], [0.0, 3.802, 0.558], [-1.577, 4.589, 6.455], [-1.581, 4.584, 8.329], [0.0, 3.688, 8.918], [-0.0, 3.697, 5.79], [3.184, 1.817, 1.25], [3.184, 1.693, 3.382], [4.764, 0.892, 3.935], [4.793, 0.777, 0.467], [3.184, 1.821, 6.449], [3.184, 1.839, 8.351], [4.784, 0.904, 8.872], [4.773, 0.896, 5.845], [1.573, 4.613, 1.197], [1.462, 4.684, 3.131], [3.184, 3.721, 3.875], [3.184, 3.819, 0.589], [1.577, 4.589, 6.455], [1.581, 4.584, 8.329], [3.184, 3.696, 8.912], [3.184, 3.676, 6.002]]}}, "superlattice_before_relaxing": {"cell_A": [[6.368, 0.0, 0.0], [-3.184, 5.515, 0.0], [0.0, 0.0, 30.637]], "symbols": ["Al", "N", "Ga", "N", "Ga", "N", "Al", "N", "Ga", "N", "Al", "N", "Ga", "N", "Ga", "N", "Ga", "N", "Ga", "N", "Ga", "N", "Al", "N", "Ga", "N", "Ga", "N", "Al", "N", "Al", "N", "Al", "N", "Ga", "N", "Ga", "N", "Al", "N", "Ga", "N", "Ga", "N", "Ga", "N", "Ga", "N", "In", "N", "Al", "N", "Al", "N", "Al", "N", "Al", "N", "Al", "N", "Al", "N", "Al", "N", "In", "N", "Al", "N", "Al", "N", "Al", "N", "Al", "N", "In", "N", "Al", "N", "Al", "N", "In", "N", "Al", "N", "Al", "N", "Al", "N", "In", "N", "Al", "N", "Al", "N", "In", "N"], "positions_A": [[-0.002, 1.835, 1.246], [-0.004, 1.878, 3.152], [1.587, 0.923, 3.788], [1.553, 0.938, 0.621], [-0.001, 1.842, 6.354], [0.001, 1.799, 8.305], [1.589, 0.92, 8.891], [1.593, 0.922, 5.735], [-1.596, 4.596, 1.249], [-1.56, 4.574, 3.208], [0.002, 3.671, 3.796], [0.002, 3.637, 0.662], [-1.586, 4.594, 6.352], [-1.622, 4.617, 8.31], [0.005, 3.676, 8.885], [0.036, 3.694, 5.706], [3.186, 1.839, 1.223], [3.187, 1.841, 3.175], [4.78, 0.92, 3.8], [4.815, 0.935, 0.612], [3.186, 1.836, 6.374], [3.184, 1.835, 8.341], [4.78, 0.914, 8.88], [4.775, 0.881, 5.757], [1.594, 4.598, 1.25], [1.558, 4.577, 3.202], [3.181, 3.677, 3.81], [3.181, 3.683, 0.59], [1.588, 4.594, 6.351], [1.623, 4.617, 8.255], [3.179, 3.681, 8.867], [3.15, 3.693, 5.767], [-0.002, 1.835, 11.413], [-0.004, 1.878, 13.319], [1.587, 0.923, 13.956], [1.553, 0.938, 10.789], [-1.596, 4.596, 11.416], [-1.56, 4.574, 13.376], [0.002, 3.671, 13.964], [0.002, 3.637, 10.83], [3.186, 1.839, 11.391], [3.187, 1.841, 13.343], [4.78, 0.92, 13.967], [4.815, 0.935, 10.779], [1.594, 4.598, 11.418], [1.558, 4.577, 13.37], [3.181, 3.677, 13.978], [3.181, 3.683, 10.758], [0.0, 1.835, 16.556], [0.0, 1.837, 18.712], [1.604, 0.892, 19.186], [1.575, 0.777, 15.718], [0.0, 1.844, 21.637], [0.0, 1.853, 23.554], [1.584, 0.904, 24.124], [1.595, 0.896, 21.096], [-1.573, 4.613, 16.449], [-1.462, 4.684, 18.382], [0.0, 3.719, 19.116], [0.0, 3.802, 15.809], [-1.577, 4.589, 21.706], [-1.581, 4.584, 23.58], [0.0, 3.688, 24.17], [0.0, 3.697, 21.041], [3.184, 1.817, 16.501], [3.184, 1.693, 18.633], [4.764, 0.892, 19.186], [4.793, 0.777, 15.718], [3.184, 1.821, 21.7], [3.184, 1.839, 23.603], [4.784, 0.904, 24.124], [4.773, 0.896, 21.096], [1.573, 4.613, 16.449], [1.462, 4.684, 18.382], [3.184, 3.721, 19.126], [3.184, 3.819, 15.841], [1.577, 4.589, 21.706], [1.581, 4.584, 23.58], [3.184, 3.696, 24.163], [3.184, 3.676, 21.254], [0.0, 1.835, 26.813], [0.0, 1.837, 28.969], [1.604, 0.892, 29.443], [1.575, 0.777, 25.975], [-1.573, 4.613, 26.706], [-1.462, 4.684, 28.639], [0.0, 3.719, 29.373], [0.0, 3.802, 26.066], [3.184, 1.817, 26.758], [3.184, 1.693, 28.89], [4.764, 0.892, 29.443], [4.793, 0.777, 25.975], [1.573, 4.613, 26.706], [1.462, 4.684, 28.639], [3.184, 3.721, 29.383], [3.184, 3.819, 26.098]]}, "superlattice_after_relaxing": {"cell_A": [[6.368, 0.0, 0.0], [-3.184, 5.515, 0.0], [0.0, 0.0, 30.637]], "symbols": ["Al", "N", "Ga", "N", "Ga", "N", "Al", "N", "Ga", "N", "Al", "N", "Ga", "N", "Ga", "N", "Ga", "N", "Ga", "N", "Ga", "N", "Al", "N", "Ga", "N", "Ga", "N", "Al", "N", "Al", "N", "Al", "N", "Ga", "N", "Ga", "N", "Al", "N", "Ga", "N", "Ga", "N", "Ga", "N", "Ga", "N", "In", "N", "Al", "N", "Al", "N", "Al", "N", "Al", "N", "Al", "N", "Al", "N", "Al", "N", "In", "N", "Al", "N", "Al", "N", "Al", "N", "Al", "N", "In", "N", "Al", "N", "Al", "N", "In", "N", "Al", "N", "Al", "N", "Al", "N", "In", "N", "Al", "N", "Al", "N", "In", "N"], "positions_A": [[-0.001, 1.84, 1.226], [-0.003, 1.886, 3.146], [1.58, 0.925, 3.81], [1.555, 0.909, 0.644], [-0.002, 1.839, 6.369], [0.001, 1.799, 8.309], [1.591, 0.924, 8.881], [1.589, 0.923, 5.749], [-1.567, 4.59, 1.315], [-1.546, 4.572, 3.258], [0.003, 3.664, 3.835], [-0.001, 3.65, 0.592], [-1.589, 4.594, 6.354], [-1.622, 4.622, 8.304], [0.007, 3.681, 8.865], [0.037, 3.688, 5.73], [3.185, 1.804, 1.272], [3.186, 1.824, 3.214], [4.787, 0.921, 3.819], [4.814, 0.91, 0.64], [3.186, 1.835, 6.371], [3.184, 1.836, 8.331], [4.778, 0.917, 8.871], [4.78, 0.882, 5.767], [1.566, 4.591, 1.311], [1.544, 4.575, 3.249], [3.181, 3.67, 3.817], [3.184, 3.677, 0.809], [1.59, 4.595, 6.352], [1.624, 4.622, 8.247], [3.179, 3.682, 8.845], [3.149, 3.692, 5.773], [-0.001, 1.846, 11.381], [-0.001, 1.899, 13.28], [1.58, 0.915, 13.883], [1.556, 0.945, 10.771], [-1.598, 4.595, 11.371], [-1.564, 4.572, 13.312], [-0.001, 3.695, 13.918], [0.002, 3.643, 10.799], [3.185, 1.854, 11.372], [3.184, 1.865, 13.328], [4.788, 0.915, 13.885], [4.812, 0.942, 10.765], [1.597, 4.596, 11.376], [1.563, 4.572, 13.316], [3.184, 3.711, 13.965], [3.181, 3.685, 10.724], [-0.0, 1.85, 16.593], [-0.0, 1.838, 18.743], [1.603, 0.892, 19.213], [1.574, 0.777, 15.79], [-0.0, 1.842, 21.646], [-0.0, 1.852, 23.55], [1.585, 0.902, 24.108], [1.593, 0.894, 21.112], [-1.563, 4.612, 16.5], [-1.455, 4.683, 18.419], [-0.0, 3.716, 19.152], [-0.001, 3.81, 15.821], [-1.579, 4.587, 21.712], [-1.581, 4.582, 23.575], [-0.0, 3.687, 24.156], [-0.0, 3.694, 21.06], [3.183, 1.817, 16.552], [3.184, 1.694, 18.675], [4.764, 0.892, 19.213], [4.793, 0.777, 15.792], [3.184, 1.82, 21.703], [3.184, 1.838, 23.595], [4.783, 0.902, 24.108], [4.775, 0.894, 21.112], [1.562, 4.612, 16.5], [1.454, 4.682, 18.419], [3.184, 3.724, 19.143], [3.183, 3.827, 15.944], [1.579, 4.587, 21.712], [1.581, 4.582, 23.575], [3.184, 3.695, 24.15], [3.184, 3.676, 21.263], [0.0, 1.835, 26.77], [0.0, 1.836, 28.908], [1.598, 0.891, 29.385], [1.577, 0.774, 25.95], [-1.573, 4.612, 26.675], [-1.461, 4.681, 28.598], [-0.0, 3.712, 29.316], [0.0, 3.804, 26.041], [3.184, 1.816, 26.724], [3.184, 1.691, 28.851], [4.77, 0.891, 29.383], [4.792, 0.774, 25.951], [1.573, 4.612, 26.675], [1.461, 4.68, 28.598], [3.184, 3.72, 29.333], [3.184, 3.818, 26.074]]}, "run_times": ["r²SCAN+rVV10 relaxation of the 32-atom cell in our DFT code (32 atoms): 14 s on 16 vCPUs (AMD EPYC).", "HSE06 levels of the 32-atom cell in our DFT code (32 atoms): 18 s on 16 vCPUs (AMD EPYC).", "r²SCAN+rVV10 relaxation of a random cell of 256 atoms in our DFT code, 12 runs (256 atoms): 108 to 180 s each on 32 vCPUs (AMD EPYC, Intel Xeon).", "HSE06 levels of a random cell of 256 atoms in our DFT code, 12 runs (256 atoms): 11 to 18 s each on one H200."]}